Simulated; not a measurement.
{"formula": "LaPdAgIn", "space_group": "R3m", "property": "relaxed structure and formation energy", "method": {"name": "r²SCAN", "program": "dft", "known_error": "On alloys and other crystals with few anions or none in our tests, it missed measured formation enthalpies by 0.05 eV per atom and volumes by 1.5% on average. Its competing phases and elements may have used any of our builds. Put on one zero, their energies agreed within 0.13 meV per atom in nine of ten, but about one magnetic run in fifty ended in another state."}, "notes": ["A learned potential took the relaxation's first steps, and DFT finished it. No distortion of lower symmetry was looked for, except any that an order of spins or orbitals brings, so the crystal may be unstable against one.", "The hull is built from a list of measured and predicted phases of these elements, in the same method. Most of those were relaxed by a learned potential and then loosely by DFT, which in a few left the potential's cell as it was.", "In our tests the cohesive energies of 22 transition metals missed by 0.4 eV per atom on average, and a compound carries its elements' errors in proportion.", "The states at the Fermi level are averaged over about 0.1 eV.", "The formation energy is relative to double hcp La, fcc Pd (ferromagnetic in r²SCAN, unlike the real metal; the moments lower that metal by about 10 meV per Pd atom), fcc Ag and tetragonal In.", "Our list of phases has no other structure of this formula, so none was compared."], "values": {"formation_energy_eV_per_atom": -0.592, "energy_above_hull_meV_per_atom": 72, "cohesive_energy_eV_per_atom": 3.92, "band_gap_eV": 0.0, "states_at_fermi_level_per_eV_per_atom": 0.93, "unenhanced_sommerfeld_coefficient_mJ_per_K2_per_mol_of_atoms": 2.2, "density_g_per_cm3": 8.27, "volume_Å3_per_atom": 23.5, "magnetic_order": "none", "dimensions_of_bonding": 3, "is_polar": true, "nearest_neighbours_Å": {"Pd–In": 2.76, "La–Pd": 2.86, "Ag–In": 2.98}, "neighbours": {"La": "4 Pd (1 at 2.86 and 3 at 3.35 Å), 4 Ag (1 at 3.12 and 3 at 3.20 Å) and 3 In at 3.40 Å", "Pd": "3 In at 2.76 Å, 4 La (1 at 2.86 and 3 at 3.35 Å) and 3 Ag at 3.02 Å", "Ag": "4 In (3 at 2.98 and 1 at 3.62 Å), 3 Pd at 3.02 Å and 4 La (1 at 3.12 and 3 at 3.20 Å)", "In": "3 Pd at 2.76 Å, 4 Ag (3 at 2.98 and 1 at 3.62 Å) and 3 La at 3.40 Å"}, "lowest_mixture_of_other_formulas": [{"formula": "LaPdIn", "space_group": "P-62m", "share_of_atoms": 0.75, "formation_energy_eV_per_atom": -0.886, "structure_is_from": "OQMD"}, {"formula": "Ag", "share_of_atoms": 0.25}], "energy_above_that_mixture_meV_per_atom": 72}, "structure": {"cell": {"a": 4.781, "c": 14.246}, "sites": [["La", "3a", 0, 0, 0], ["Pd", "3a", 0, 0, 0.2005], ["Ag", "3a", 0, 0, 0.7808], ["In", "3a", 0, 0, 0.5268]], "relaxed_in": "r²SCAN", "before_relaxation": {"source": "a calculated one from the Alexandria database", "space_group": "R3m", "cell": {"a": 4.835, "c": 13.997}, "sites": [["La", "3a", 0, 0, 0], ["Pd", "3a", 0, 0, 0.2091], ["Ag", "3a", 0, 0, 0.7775], ["In", "3a", 0, 0, 0.5223]]}}, "notes_on_the_results": {"notes": ["No lower state came from starting with parallel or opposed spins."]}, "run_times": {"relaxation_and_ground_state": ["The learned potential PET-MAD, first guess at the structure, which DFT may not use (4 atoms): 15 s on 4 vCPUs (AMD EPYC).", "r²SCAN single point, 8 runs: from 6 s (4 atoms, 8×8×8 k-mesh, light settings) to 23 s (8 atoms, 256 k-points, spin-polarised, light settings) on 4 vCPUs, summing to 1.8 min.", "r²SCAN single point, 2 runs (8 atoms, 256 k-points, spin-polarised, light settings): 13 to 17 s each on 16 vCPUs (AMD EPYC).", "r²SCAN relaxation (4 atoms, 448 k-points, 7 steps): 18 s on 4 vCPUs (AMD EPYC).", "r²SCAN relaxation (4 atoms, 2,560 k-points, 7 steps): 28 s on 16 vCPUs (AMD EPYC).", "r²SCAN single point with band energies (4 atoms, 448 k-points, bands at 278 k-points): 23 s on 4 vCPUs (Intel Xeon).", "Together these used 26 vCPU-minutes."]}}